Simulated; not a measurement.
{"formula": "Rb6ZnCoO5", "space_group": "Cm", "property": "effective masses", "method": {"name": "r²SCAN+U without spin–orbit coupling or phonons, as the bare bands' conductivity masses, averaged over each edge's carriers at 300 K", "program": "The DFT code and BoltzTraP2 26.3.1"}, "notes": ["A carrier's mass is the harmonic mean over directions.", "The distance to the next band is the least at one k-point, among the states within 0.1 eV of the edge.", "A density-of-states mass is that of one band with both spins which would hold as many carriers.", "The moments are held in their order, which a real crystal may have lost at 300 K. Another order, even of nearly the same energy, can halve or double a heavy mass.", "Values are capped at 50 mₑ. A heavier mass is only rough, and the interpolation's noise can make it far too light.", "These masses can depend strongly on the U, and with the same U two codes differed by a quarter in one of our tests. Real carriers in such a crystal may hop as small polarons, which are left out.", "Coordinates of k are in the reciprocal axes of the conventional cell.", "The remaining notes are on the crystal's structure and ground state.", "In our tests on oxides, the gap in r²SCAN with a U missed measured ones by 0.5 eV on average, and was about as often too wide as too narrow.", "r²SCAN+U can choose the wrong magnetic order, or give one to a crystal that really has none."], "caution": "Some of these results are doubtful; see the notes after them.", "structure": {"cell": {"a": 7.105, "b": 11.893, "c": 6.874, "beta": 93.78}, "sites": [["Rb", "2a", 0, 0, 0], ["Rb", "2a", 0.2893, 0, 0.6365], ["Rb", "4b", 0.1398, 0.2895, 0.8273], ["Rb", "4b", 0.1435, 0.264, 0.3353], ["Zn", "2a", 0.8337, 0, 0.5229], ["Co", "2a", 0.4281, 0, 0.1487], ["O", "2a", 0.5909, 0, 0.3873], ["O", "4b", 0.3441, 0.136, 0.0573], ["O", "4b", 0.446, 0.3638, 0.6063]], "relaxed_in": "r²SCAN+U (U = 2.3 eV on Co)", "starting_structure": "a calculated one from the Open Quantum Materials Database"}, "values": {"electron_mass_mₑ": 0.44, "electron_masses_by_direction_mₑ": {"at 8° from [101]": 0.41, "along b": 0.42, "at 6° from [10−1]": 0.51}, "electron_density_of_states_mass_mₑ": 0.27, "effective_density_of_conduction_states_at_300_K_per_cm3": 3.6e+18, "conduction_bottom_at": "Γ", "distance_to_the_next_conduction_band_of_its_spin_eV": 1.72, "distance_to_the_conduction_bottom_of_the_other_spin_eV": 0.21, "hole_mass_mₑ": "over 50", "hole_masses_by_direction_mₑ": {"along [101]": "over 50", "along [10−1]": "over 50", "along b": "over 50"}, "hole_density_of_states_mass_mₑ": 13, "effective_density_of_valence_states_at_300_K_per_cm3": 1.2e+21, "valence_top_at": "zone-boundary point k = (0, 1, 0.5)", "distance_to_the_next_valence_band_of_its_spin_eV": 0.35, "distance_to_the_valence_top_of_the_other_spin_eV": 0.16}, "ground_state": {"method": "r²SCAN+U", "program": "dft", "energy_above_hull_meV_per_atom": 1, "magnetic_order": "ferromagnetic", "kind_of_order_is_decided_in_this_method": false}, "notes_on_the_results": {"notes": ["Holes, whose edge lies at the zone-boundary point k = (0, 1, 0.5): 52 mₑ along [101], 130 along [10−1] and 140 along b, with a harmonic mean of 88. Their density-of-states mass, that of one band with both spins which would hold as many carriers as all their valleys do, is 13.4 mₑ. At the edge's own wavevector, the next band of its spin lies 0.49 eV lower. Among the states within 0.1 eV of the edge, that vertical distance falls to about 0.35 eV. The other spin's edge lies about 0.16 eV lower.", "The remaining notes are on the crystal's structure and ground state.", "The magnetic order is undecided, since the lowest states are too close to rank with confidence.", "The gap depends on the order: in r²SCAN+U and on the same k-points, another state, with opposed spins and no net moment, has a gap that is 0.11 eV wider."], "on_the_method": {"known_error": "We have no test on magnets or on bands as narrow as its holes', whose masses depend strongly on the functional and the U, and whose real carriers often hop as small polarons."}}, "run_times": {"this_property": ["r²SCAN+U single point with band energies, 6 runs (13 atoms, 160 k-points, spin-polarised): from 16 s (bands at 26 k-points) to 3.0 min (bands at 320 k-points) on 16 vCPUs, summing to 5.5 min.", "BoltzTraP2, band interpolation and Boltzmann transport (13 atoms, 6 bands, 317 irreducible k-points): 17 s on 4 vCPUs (AMD EPYC).", "Together these used 90 vCPU-minutes."]}}